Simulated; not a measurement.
{"formula": "Rb3InV2O8", "space_group": "P-3m1", "property": "relaxed structure and formation energy", "method": {"name": "r²SCAN", "program": "dft", "known_error": "On oxides and halides in our tests, it missed measured formation enthalpies by 0.07 eV per atom and volumes by 1% on average. Its competing phases and elements may have used any of our builds. Put on one zero, their energies agreed within 0.13 meV per atom in nine of ten, but about one magnetic run in fifty ended in another state."}, "notes": ["A learned potential took the relaxation's first steps, and DFT finished it. No distortion of lower symmetry was looked for, except any that an order of spins or orbitals brings, so the crystal may be unstable against one.", "The hull is built from a list of measured and predicted phases of these elements, in the same method. Most of those were relaxed by a learned potential and then loosely by DFT, which in a few left the potential's cell as it was.", "In our tests the cohesive energies of 22 transition metals missed by 0.4 eV per atom on average, and a compound carries its elements' errors in proportion.", "A label such as Rb1 counts that element's sites, in the structure's order.", "The formation energy is relative to bcc Rb, tetragonal In, bcc V and O₂ molecules.", "Our list of phases has no other structure of this formula, so none was compared.", "In a chromate or an alkali metal's vanadate, the gap in r²SCAN can be too wide, as four were by 15 to 23% in our tests."], "structure": {"cell": {"a": 5.881, "c": 7.79}, "sites": [["Rb", "1a", 0, 0, 0], ["Rb", "2d", "1/3", "2/3", 0.2986], ["In", "1b", 0, 0, 0.5], ["V", "2d", "1/3", "2/3", 0.7353], ["O", "2d", "1/3", "2/3", 0.9468], ["O", "6i", 0.1725, 0.8275, 0.6622]], "relaxed_in": "r²SCAN", "before_relaxation": {"source": "a calculated one, made by putting other elements into a structure from the Materials Project or the Crystallography Open Database and relaxing it with the learned potential PET-OMat", "space_group": "P-3m1", "cell": {"a": 5.985, "c": 7.938}, "sites": [["Rb", "1a", 0, 0, 0], ["Rb", "2d", "1/3", "2/3", 0.2943], ["In", "1b", 0, 0, 0.5], ["V", "2d", "1/3", "2/3", 0.7331], ["O", "2d", "1/3", "2/3", 0.9451], ["O", "6i", 0.1719, 0.8281, 0.6613]]}}, "values": {"formation_energy_eV_per_atom": -2.397, "energy_above_hull_meV_per_atom": 0, "cohesive_energy_eV_per_atom": 5.02, "band_gap_eV": 3.9, "gap_is_direct": true, "least_direct_gap_eV": 3.9, "density_g_per_cm3": 4.28, "volume_Å3_per_atom": 16.67, "magnetic_order": "none", "dimensions_of_bonding": 3, "is_polar": false, "nearest_neighbours_Å": {"V–O": 1.65, "In–O": 2.16, "Rb–O": 2.74}, "neighbours": {"Rb1": "12 O (6 at 3.16 and 6 at 3.42 Å)", "Rb2": "10 O (1 at 2.74, 6 at 2.96 and 3 at 3.27 Å) [3 more O at 3.90 Å]", "In": "6 O at 2.16 Å [InO₆ octahedron]", "V": "4 O (1 at 1.65 and 3 at 1.73 Å) [VO₄ tetrahedron]", "O1": "1 V at 1.65 Å and 4 Rb (1 at 2.74 and 3 at 3.42 Å)", "O2": "1 V at 1.73 Å, 1 In at 2.16 Å (V–O–In 163°) and 4 Rb (2 at 2.96, 1 at 3.16 and 1 at 3.27 Å)"}, "shortest_distances_of_other_pairs_Å": {"Rb–V": 3.4, "Rb–In": 3.74, "In–V": 3.86}, "lowest_mixture_of_other_formulas": [{"formula": "Rb5V3O10", "space_group": "P4_12_12", "share_of_atoms": 0.643, "formation_energy_eV_per_atom": -2.49, "structure_is_from": "the Materials Project"}, {"formula": "In2O3", "space_group": "Ia-3", "share_of_atoms": 0.179, "formation_energy_eV_per_atom": -1.851, "structure_is_from": "the Materials Project"}, {"formula": "RbVO3", "space_group": "Pbcm", "share_of_atoms": 0.179, "formation_energy_eV_per_atom": -2.543, "structure_is_from": "the Materials Project"}], "energy_above_that_mixture_meV_per_atom": -11}, "notes_on_the_results": {"notes": ["Through its 6 O, In shares corners with 6 V. Through its 4 O, V shares corners with 3 In. That count leaves out Rb.", "The relaxed crystal is itself among the listed phases, one from Alexandria.", "No moments survive from a start with parallel spins.", "The band gap is direct, at M."]}, "run_times": {"relaxation_and_ground_state": ["The learned potential PET-OMat, first guess at the structure, which DFT may not use (14 atoms): 9 s on 4 vCPUs (AMD EPYC).", "r²SCAN single point, 2 runs (14 atoms): 10 s (48 k-points, spin-polarised) and 11 s (240 k-points) on 4 vCPUs (AMD EPYC).", "r²SCAN relaxation (14 atoms, 48 k-points, 6 steps): 10 s on 4 vCPUs (AMD EPYC).", "r²SCAN single point with band energies, 2 runs (14 atoms, 48 k-points): 7 s (bands at 13 k-points) and 9 s (bands at 38 k-points) on 4 vCPUs (AMD EPYC).", "Together these used 3.7 vCPU-minutes."]}}